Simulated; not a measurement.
{"formula": "LaZnGe", "space_group": "P-6m2", "property": "electric field gradients and quadrupole couplings", "method": {"name": "r²SCAN", "program": "dft", "known_error": "In our tests on 74 crystals, 83 quadrupole couplings of various elements lay typically 10% from the measured ones, and within 25% four times in five, though small ones can be far off."}, "notes": ["The gradients are for atoms at rest. Vzz is the tensor's principal value of largest size. A coupling is the size of eQVzz/h, for the isotope's tabulated quadrupole moment Q (Stone, IAEA, INDC(NDS)-0833, 2021)."], "caution": "Some of these results are doubtful; see the notes after them.", "values": {"sites": {"La": {"Vzz_1e21_V_per_m2": 3.71, "asymmetry": 0.0, "Vzz_axis": "along c", "isotope": "139La", "quadrupole_coupling_size_MHz": 18.5, "highest_NQR_line_MHz": 3.96}, "Zn": {"Vzz_1e21_V_per_m2": 1.93, "asymmetry": 0.0, "isotope": "67Zn", "quadrupole_coupling_size_MHz": 5.68, "highest_NQR_line_MHz": 1.7}, "Ge": {"Vzz_1e21_V_per_m2": -3.36, "asymmetry": 0.0, "isotope": "73Ge", "quadrupole_coupling_size_MHz": 15.9, "highest_NQR_line_MHz": 2.66}}}, "structure": {"cell": {"a": 4.268, "c": 4.416}, "sites": [["La", "1a", 0, 0, 0], ["Zn", "1d", "1/3", "2/3", 0.5], ["Ge", "1f", "2/3", "1/3", 0.5]], "relaxed_in": "r²SCAN", "starting_structure": "a calculated one from the Alexandria database"}, "ground_state": {"method": "r²SCAN", "program": "dft", "energy_above_hull_meV_per_atom": 12, "magnetic_order": "none"}, "notes_on_the_results": {"notes": ["At Zn and Ge, a coarser mesh of k-points may change the gradient by up to a quarter, or by 0.04 × 10²¹ V/m² where it is small.", "The remaining notes are on the crystal's structure and ground state.", "The crystal lies 12 meV per atom above another structure of this formula, one built by analogy with a form of PrZnGe, in space group P6_3/mmc."]}, "run_times": {"this_property": ["r²SCAN single point with electric field gradients (3 atoms, 16,900 k-points): 27 s on 16 vCPUs (Intel Xeon).", "r²SCAN single point with electric field gradients (3 atoms, 19×19×19 k-mesh): 41 s on 4 vCPUs (Intel Xeon).", "Together these used 9.9 vCPU-minutes."]}}